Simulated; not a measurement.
{"formula": "Li2Pb2US6", "space_group": "C2/m", "property": "spin–orbit splittings at the band edges", "method": {"name": "r²SCAN with spin–orbit coupling", "program": "dft", "known_error": "In our tests on 11 semiconductors with no atom heavier than tellurium, r²SCAN's split-off energies were typically 5% under the measured ones (in Carrier and Wei, arXiv:cond-mat/0403409), while its gaps are usually too narrow, and its spin splittings have had only one test against measurement (Sakano et al., arXiv:1205.3005)."}, "notes": ["The bands, and so the gap, were made self-consistent with spin–orbit coupling, with no atom moved.", "The crystal has an inversion, which with time reversal keeps every level twofold, so no band's spins are split.", "Coordinates of k are in the reciprocal axes of the conventional cell.", "The remaining notes are on the crystal's structure and ground state.", "Without spin–orbit coupling, the gap in r²SCAN+rVV10 of a compound of Pb, Bi or Po can be far wider than the real one, as it is in PbTe and Bi₂Te₃.", "With spin–orbit coupling a gap in r²SCAN+rVV10 is usually too narrow, so it needn't be nearer the real one than the gap without."], "values": {"r²SCAN_gap_without_the_coupling_eV": 1.05, "r²SCAN_gap_with_the_coupling_eV": 0.85, "valence_top_at": "near k = (0.45, 0.46, 0.11)", "conduction_bottom_at": "near k = (0.67, 0, −0.08)", "valence_spin_splitting_meV": 0, "valence_spin_splitting_coefficient_α_eV_Å": 0, "conduction_spin_splitting_meV": 0, "conduction_spin_splitting_coefficient_α_eV_Å": 0}, "structure": {"cell": {"a": 7.223, "b": 12.135, "c": 6.373, "beta": 107.47}, "sites": [["Li", "4g", 0, 0.1388, 0], ["Pb", "4h", 0, 0.3299, 0.5], ["U", "2c", 0, 0, 0.5], ["S", "4i", 0.2163, 0, 0.2546], ["S", "8j", 0.2109, 0.1516, 0.7441]], "relaxed_in": "r²SCAN+rVV10", "starting_structure": "a calculated one from the Alexandria database"}, "ground_state": {"method": "r²SCAN+rVV10", "program": "dft", "energy_above_hull_meV_per_atom": 60, "magnetic_order": "none"}, "notes_on_the_results": {"notes": ["Without the coupling, the conduction edge at the zone-boundary point k = (0.5, 0.5, 0) has three levels within 355 meV. With it, the second pair of levels there lies 467 meV higher than the first, and the third 642 meV higher. The closest fit to one threefold level has a split-off energy of 478 meV. That doesn't count as a value, since they may be unrelated f levels of U.", "Without the coupling, the valence edge isn't a threefold level that lies clear of the other bands, so it gets no split-off energy."]}, "run_times": {"this_property": ["r²SCAN single point, 2 runs (11 atoms): 11 s (36 k-points) and 18 s (135 k-points) on 4 vCPUs (AMD EPYC).", "r²SCAN single point with band energies, 2 runs (11 atoms, 36 k-points): 16 s (bands at 38 k-points) and 21 s (bands at 66 k-points) on 4 vCPUs (AMD EPYC).", "r²SCAN+SOC single point with band energies (11 atoms, 36 k-points, with a search for the band edges over many further k-points): 9 s on 16 vCPUs (AMD EPYC).", "Together these used 6.8 vCPU-minutes."]}}